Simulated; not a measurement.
{"formula": "Hf6Al7", "space_group": "R-3m", "property": "Bader charges", "method": {"name": "r²SCAN, with Bader's analysis of the density", "program": "our DFT code", "known_error": "In our tests on over 100 crystals, our DFT code's and VASP's mean charges of an element differed by 0.01 e in the median, and by about 0.3 e at most, in perchlorates, where our DFT code's match a calculation with all the electrons."}, "notes": ["Sites are numbered by element in the order of the structure's list, and are given only where an element's atoms differ by 0.05 e or more.", "A Bader charge is not an oxidation state: in a salt it's usually smaller, and in an alloy it also counts how the atoms share the space.", "Our own script averages the atoms' charges, and gives any maximum of the density on a bond between two like atoms of a non-metal or metalloid to those atoms.", "Electrons between the atoms, as in an electride, count as an atom's unless the density has a maximum there.", "The values leave out spin–orbit coupling."], "values": {"mean_charges_e": {"Hf": 0.68, "Al": -0.59}, "charges_of_unlike_sites_e": {"Hf1": 0.7, "Hf2": 0.91, "Hf3": 0.44}, "mean_basin_volumes_Å3": {"Hf": 18.4, "Al": 18.0}}, "structure": {"cell": {"a": 5.301, "c": 29.099}, "sites": [["Hf", "6c", 0, 0, 0.1657], ["Hf", "6c", 0, 0, 0.3508], ["Hf", "6c", 0, 0, 0.4543], ["Al", "3a", 0, 0, 0], ["Al", "18h", 0.1643, 0.8357, 0.7424]], "relaxed_in": "r²SCAN", "starting_structure": "a calculated one from the Alexandria database"}, "ground_state": {"method": "r²SCAN", "program": "our DFT code", "energy_above_hull_meV_per_atom": 0, "magnetic_order": "none"}, "run_times": {"this_property": ["Our DFT code, r²SCAN single point with Bader charges (13 atoms, 400 k-points): 74 s on 4 vCPUs (AMD EPYC)."]}}